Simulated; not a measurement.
{"formula": "NiAu", "space_group": "P4/nmm", "property": "Bader charges", "method": {"name": "r²SCAN, with Bader's analysis of the density", "program": "our DFT code", "known_error": "In our tests on over 100 crystals, our DFT code's and VASP's mean charges of an element differed by 0.01 e in the median, and by about 0.3 e at most, in perchlorates, where our DFT code's match a calculation with all the electrons."}, "notes": ["A Bader charge is not an oxidation state: in a salt it's usually smaller, and in an alloy it also counts how the atoms share the space.", "Our own script averages the atoms' charges, and gives any maximum of the density on a bond between two like atoms of a non-metal or metalloid to those atoms.", "Electrons between the atoms, as in an electride, count as an atom's unless the density has a maximum there.", "The values leave out spin–orbit coupling.", "The remaining notes are on the crystal's structure and ground state.", "r²SCAN can give a metal moments that are too large, or that the real one lacks, and can choose the wrong order."], "caution": "The crystal's structure or ground state is in some doubt; see the notes after the results.", "structure": {"origin_choice": 2, "cell": {"a": 2.808, "c": 7.148}, "sites": [["Ni", "2c", 0.25, 0.25, 0.0933], ["Au", "2c", 0.25, 0.25, 0.6558]], "relaxed_in": "r²SCAN", "starting_structure": "a calculated one from the Alexandria database"}, "values": {"mean_charges_e": {"Ni": 0.19, "Au": -0.19}, "mean_basin_volumes_Å3": {"Ni": 10.8, "Au": 17.4}}, "ground_state": {"method": "r²SCAN", "program": "our DFT code", "energy_above_hull_meV_per_atom": 87, "magnetic_order": "antiferromagnetic", "kind_of_order_is_decided_in_this_method": false}, "repeats": [{"of": "Bader's analysis", "report": ["The program critic2 divided VASP's r²SCAN density of our DFT code's structure among the atoms by Bader's method.", "Bader charges, in e, as each element's mean: Ni +0.19 and Au −0.19."]}], "notes_on_the_results": {"notes": ["The remaining notes are on the crystal's structure and ground state.", "The magnetic order is undecided, since the lowest states are too close to rank with confidence."]}, "run_times": {"this_property": ["Our DFT code, r²SCAN single point with Bader charges (8 atoms, 1,944 k-points, spin-polarised): 37 s on 16 vCPUs (AMD EPYC)."]}}